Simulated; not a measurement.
{"formula": "Mg2ZnSe2S", "space_group": "Cmc2_1", "property": "phonon spectrum", "method": {"name": "harmonic phonons by finite displacements in r²SCAN", "program": "The DFT code for the forces and phonopy 4.13 for the interpolation, with our own scripts for the force constants and sums", "known_error": "In our tests of r²SCAN on insulators without moments, the highest optical frequency at Γ, without any longitudinal shift, was typically 1.3% from the measured one (91 crystals) and the entropy at 298 K 1.2% (62), with nine in ten within about 6 and 4%, but one soft polar mode was 30% too low."}, "notes": ["The force constants are from frozen waves at 6 distinct wavevectors, on a superlattice that is at least 13 Å across.", "The LO–TO splitting is from Born charges and ε∞ found by perturbation theory with r²SCAN.", "The optical frequencies at Γ are without the shift of the longitudinal modes.", "The sums over the modes are given whether or not the crystal survives to each temperature, and leave out anharmonicity and thermal expansion.", "An instability between the calculated wavevectors could be missed, as could a weak one to a uniform strain.", "The Debye temperature is that of a Debye spectrum with the same mean frequency, and can lie far from the usual one, which rests on the sound waves.", "The dispersion's lines are in the reciprocal axes of the conventional cell, and run from Γ up to the wave that doubles the primitive cell. A point with * is interpolated, which is least sure for the lowest branches, and can make a real mode imaginary. At ζ = 0 the longitudinal modes have their shift for that direction.", "Wavevectors q are in the reciprocal axes of the conventional cell.", "The remaining notes are on the crystal's structure and ground state.", "The gap in r²SCAN is typically 20 to 30% too narrow, by our tests."], "structure": {"cell": {"a": 12.335, "b": 7.063, "c": 6.575}, "sites": [["Mg", "8b", 0.1598, 0.1744, 0], ["Zn", "4a", 0, 0.3483, 0.4813], ["Se", "8b", 0.1596, 0.1752, 0.6086], ["S", "4a", 0, 0.3472, 0.1233]], "relaxed_in": "r²SCAN", "starting_structure": "a calculated one from the Alexandria database"}, "values": {"has_imaginary_modes": false, "highest_frequency_cm-1": 377, "optical_frequencies_at_gamma_cm-1": [63, 64, 98, 99, 101, 102, 110, 111, 120, 121, 164, 174, 182, 186, 196, 196, 197, 225, 257, 264, 264, 264, 275, 277, 278, 279, 283, 290, 294, 327, 329, 334, 336], "highest_longitudinal_frequency_at_gamma_cm-1": 377, "frequencies_at_zone_boundary_cm-1": {"q = (0, 0, 1/2)": [49, 49, 50, 50, 62, 62, 74, 74, 116, 116, 120, 120, 123, 123, 191, 191, 194, 194, 200, 200, 248, 248, 264, 264, 276, 276, 279, 279, 290, 290, 312, 312, 333, 333, 343, 343], "q = (1, 0, 0)": [55, 60, 60, 62, 74, 82, 89, 90, 92, 111, 117, 119, 122, 145, 154, 178, 183, 196, 199, 211, 235, 256, 261, 266, 267, 269, 271, 275, 289, 290, 299, 310, 328, 335, 344, 360], "q = (1/2, 1/2, 0)": [56, 61, 62, 65, 66, 86, 88, 94, 97, 106, 108, 115, 126, 128, 172, 179, 188, 195, 202, 203, 238, 249, 263, 264, 268, 270, 280, 283, 284, 287, 293, 307, 332, 337, 350, 356], "q = (1, 0, 1/2)": [67, 67, 72, 72, 77, 77, 78, 78, 92, 92, 92, 92, 149, 149, 167, 167, 189, 189, 204, 204, 255, 255, 266, 266, 270, 270, 283, 283, 286, 286, 314, 314, 344, 344, 344, 344], "q = (1/2, 1/2, 1/2)": [68, 68, 72, 72, 75, 75, 79, 79, 90, 90, 96, 96, 137, 137, 171, 171, 197, 197, 206, 206, 249, 249, 265, 265, 268, 268, 284, 284, 299, 299, 306, 306, 333, 333, 357, 357]}, "dispersion_cm-1": {"(ζ, 0, 0)": {"ζ = 0": [0, 0, 0, 63, 64, 98, 99, 101, 102, 110, 111, 120, 123, 164, 174, 182, 186, 196, 197, 206, 225, 257, 264, 264, 264, 275, 278, 279, 283, 290, 293, 294, 327, 329, 334, 377], "ζ = 1/2*": [32, 34, 59, 75, 78, 85, 87, 93, 103, 104, 110, 116, 116, 156, 167, 174, 194, 195, 196, 209, 231, 256, 262, 265, 266, 272, 276, 277, 288, 289, 295, 303, 327, 334, 335, 371], "ζ = 1": [55, 60, 60, 62, 74, 82, 89, 90, 92, 111, 117, 119, 122, 145, 154, 178, 183, 196, 199, 211, 235, 256, 261, 266, 267, 269, 271, 275, 289, 290, 299, 310, 328, 335, 344, 360]}, "(0, ζ, 0)": {"ζ = 0": [0, 0, 0, 63, 64, 98, 99, 101, 102, 110, 111, 120, 121, 165, 174, 182, 189, 196, 196, 197, 225, 257, 264, 264, 264, 275, 277, 278, 283, 290, 291, 310, 329, 334, 336, 364], "ζ = 1/2*": [51, 53, 58, 70, 76, 79, 85, 89, 92, 108, 113, 120, 121, 145, 164, 182, 188, 193, 198, 206, 237, 250, 263, 264, 266, 271, 279, 283, 285, 286, 292, 311, 333, 343, 344, 356], "ζ = 1": [55, 60, 60, 62, 74, 82, 89, 90, 92, 111, 117, 119, 122, 145, 154, 178, 183, 196, 199, 211, 235, 256, 261, 266, 267, 269, 271, 275, 289, 290, 299, 310, 328, 335, 344, 360]}, "(0, 0, ζ)": {"ζ = 0": [0, 0, 0, 63, 64, 98, 99, 101, 102, 110, 111, 120, 121, 164, 174, 182, 186, 196, 197, 197, 225, 257, 264, 264, 275, 277, 278, 279, 280, 283, 294, 322, 327, 334, 336, 355], "ζ = 1/4*": [28, 29, 60, 60, 63, 80, 80, 89, 91, 110, 113, 120, 123, 157, 184, 188, 189, 197, 197, 198, 233, 255, 263, 263, 275, 278, 280, 281, 283, 284, 301, 320, 332, 333, 335, 352], "ζ = 1/2": [49, 49, 50, 50, 62, 62, 74, 74, 116, 116, 120, 120, 123, 123, 191, 191, 194, 194, 200, 200, 248, 248, 264, 264, 276, 276, 279, 279, 290, 290, 312, 312, 333, 333, 343, 343]}}, "density_of_states": {"bin_width_cm-1": 20, "percent_of_modes": [0, 1, 4, 12, 10, 8, 2, 2, 4, 8, 5, 1, 4, 13, 10, 4, 6, 5, 1]}, "mean_frequency_cm-1": 196, "mean_frequency_by_element_cm-1": {"Mg": 250, "Zn": 143, "Se": 141, "S": 251}, "debye_temperature_of_the_mean_frequency_K": 376, "widest_gap_cm-1": 14, "branch_groups": [{"branches": 20, "range_cm-1": [0, 211], "kinetic_energy_percent": {"Se": 51, "Zn": 26, "Mg": 14}}, {"branches": 16, "range_cm-1": [225, 377], "kinetic_energy_percent": {"Mg": 58, "S": 26, "Se": 11}}], "zero_point_energy_meV_per_atom": 36.5, "vibrational_free_energy_meV_per_atom": {"50 K": 36, "100 K": 32, "200 K": 15, "298 K": -13, "600 K": -140, "1000 K": -367}, "vibrational_entropy_J_per_K_mol_atoms": {"50 K": 3.6, "100 K": 10.5, "200 K": 22.7, "298 K": 31.4, "600 K": 48.0, "1000 K": 60.6}, "isochoric_heat_capacity_J_per_K_mol_atoms": {"50 K": 6.6, "100 K": 13.8, "200 K": 20.7, "298 K": 22.8, "600 K": 24.4, "1000 K": 24.7}, "isochoric_specific_heat_at_298_K_J_per_g_K": 0.45, "mean_on_site_force_constant_N_per_m": {"Mg": 100, "Zn": 100, "Se": 118, "S": 135}, "rms_displacement_along_one_axis_at_298_K_Å": {"Mg": 0.119, "Zn": 0.115, "Se": 0.108, "S": 0.103}, "rms_displacement_along_one_axis_at_0_K_Å": {"Mg": 0.06, "Zn": 0.049, "Se": 0.045, "S": 0.052}, "rms_displacement_by_axis_at_298_K_Å": {"Mg": {"a": 0.114, "b": 0.116, "c": 0.125}, "Zn": {"a": 0.117, "b": 0.112, "c": 0.115}, "Se": {"a": 0.104, "b": 0.107, "c": 0.113}, "S": {"a": 0.106, "b": 0.1, "c": 0.102}}}, "ground_state": {"method": "r²SCAN", "program": "dft", "energy_above_hull_meV_per_atom": 30, "magnetic_order": "none"}, "notes_on_the_results": {"notes": ["The zone's boundary is listed only where a wave doubles the cell. The softest mode there has 56% of its kinetic energy on Se, 23% on Zn and 15% on Mg, and moves the atoms mostly along a."]}, "run_times": {"this_property": ["r²SCAN single point, 21 runs (12 atoms, 4×4×4 k-mesh): 22 to 30 s each on 4 vCPUs (AMD EPYC), summing to 9.4 min.", "r²SCAN single point, 66 runs (24 atoms, 32 k-points): 14 to 32 s each on 16 vCPUs (AMD EPYC), summing to 20 min.", "r²SCAN DFPT permittivity and Born charges with their ground state (12 atoms, 36 k-points, further k-points of its own for the field's response): 16 s on 16 vCPUs (AMD EPYC).", "phonopy, phonon spectrum and thermal properties from given force constants (12 atoms): 3 s on 4 vCPUs (AMD EPYC).", "phonopy, phonon density of states from given force constants (12 atoms): 2 s on 4 vCPUs (AMD EPYC).", "phonopy, phonon dispersion from given force constants (12 atoms): 1 s on 4 vCPUs (AMD EPYC).", "Together these used 6.1 vCPU-hours."]}}